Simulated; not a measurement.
{"formula": "Ga2O3", "crystal": "β-Ga2O3", "space_group": "C2/m", "property": "how much a point defect lowers the lattice thermal conductivity", "of": {"defect": "Au on Ga's site", "site": "4i (0.3412, 0, 0.1853)", "charge": 2, "unpaired_electrons": 0, "guest's_distance_from_that_site_in_r²SCAN_Å": 0.07, "masses_amu": {"Au": 197.0, "Ga": 69.7}, "1e20_per_cm3_as_percent_of_the_atoms": 0.11}, "series": ["Defects on Ga's site in β-Ga2O3, at a charge of +2, as scatterers of heat", "Au on Ga's site in β-Ga2O3, at each charge, as a scatterer of heat", "Au on Ga's site in different crystals, at a charge of +2, as a scatterer of heat"], "method": {"programs": "VASP 6.6.1 for the forces, phono3py 4.13 for three-phonon scattering and the Boltzmann equation, FourPhonon 1.3 for four-phonon scattering, and our own scripts for the sum over the three lowest branches, isotope scattering (by Tamura's formula), relaxations, force constants and T-matrix", "steps": ["The defect's spin and starting structure were taken from a separate search of ours in VASP, among several structures. By that search's energies in r²SCAN, set against HSE06's band edges, this is its stable charge for Fermi levels from 0 to 1.46 eV above the valence-band top, in a gap of 4.2 eV.", "It was relaxed in r²SCAN in supercells of 90 and 160 sites, and from r²SCAN's structure in HSE06 and in PBEsol in 90, each at that method's own lattice constants, in a uniform background charge. Its distances and stretching constants are given for the large supercell in r²SCAN, and for the small one in the other two.", "In each of those, force constants were calculated for the guest and its first neighbours, and for any far-moved or spin-bearing atoms and their neighbours, by moves of ±0.02 Å, with symmetry used for equivalent atoms. In r²SCAN's small supercell that was done for the nearest 16 atoms, out to about the second neighbours, and every method takes the outer ones' part from there. HSE06 and PBEsol take the change from the small supercell to the large one from r²SCAN. Further out, to about 9 Å, the change in the force constants comes from the defect's strain and the pure crystal's third-order constants.", "Each phonon's rate of scattering is the T-matrix's, which holds to all orders for one defect in an endless crystal (after Mingo and others, 2010). It's averaged over the defect's orientations, multiplied by the concentration, and added to the phonon's other rates. A rate that is given for a frequency is a weighted mean over the phonons within about 12% of it, each scaled to it as the fourth power (or within about 20% and as the square, for the pure crystal's). So near a sharp resonance it can be far from the rate at that very frequency. Mass and bonds interfere, so their separate parts don't add up to the whole. A resonance here is a frequency at which one scattering channel's phase shift rises through an odd multiple of π/2, where that channel scatters as strongly as it can. It may be sharp or very broad, and is counted only if the shift goes on by at least 0.1π before it falls back. The shifts are found with the crystal's spectrum smoothed over about 0.2% of its highest frequency, so a resonance that needs a sharper feature of that spectrum, such as a flat band's edge, isn't counted. In 200 tests on coarser grids of frequencies and wavevectors, 96% gave the same result within 3%. In the others the lowest resonance moved by up to 60%, or was found on only one grid.", "The pure crystal was relaxed in each method, at 0 K and with no thermal expansion. HSE06's was relaxed in r²SCAN with the hybrid's change in the forces and stress added, as found in a supercell of 90 atoms.", "Its harmonic force constants come from moving each atom by ±0.02 Å, in r²SCAN in a supercell of 160 atoms. HSE06's and PBEsol's are those, plus the method's own difference from r²SCAN in 90 atoms. Each supercell has one k-point, away from Γ, and a cutoff of 420 eV. The dipoles' long-range part has VASP's Born charges in PBEsol, and the electronic permittivity in r²SCAN from our DFT code. It's multiplied by 1.05 in HSE06 and 0.91 in PBEsol, as fitted to their distant force constants.", "Its third- and fourth-order constants were fitted to the forces in small, randomly shaken supercells, in r²SCAN and in PBEsol. HSE06 has no fit of its own. It takes r²SCAN's, with the third order multiplied by 0.99, the ratio of the two methods' cubic forces in one shaken supercell.", "The conductivity is the lattice's alone, with three-phonon, four-phonon and natural isotope scattering, and is a mean over directions unless one is named. Relaxation times were summed over a mesh of 2,990 wavevectors, except in the three lowest branches, which our own script summed over 6,000 distinct ones that crowd towards Γ. There the three- and four-phonon rates are interpolated, with the three-phonon ones near Γ calculated on meshes two and four times as fine. For longer waves than were calculated, both are taken to fall as the square of the frequency. What the full solution of the Boltzmann equation adds to the relaxation times' result was taken from a mesh of 126 wavevectors, and the tunnelling between branches was added."], "known_error": "This method missed our pass mark against measurements at 300 K. For 11 impurities that give few free carriers, r²SCAN's added thermal resistivity is typically off by a factor of 1.6, either way, where the mark was 1.5. The worst three are off by 2.5 to 3, and the conductivity itself typically by 22%. Of 21 pairs of their samples that differ clearly, 15 are in the right order. A twelfth impurity gave no result. No oxide is in that check. It's much worse for dopants that give free carriers. For five in Si, 3C-SiC and GaN, the measured added resistivity is typically four times r²SCAN's, and can be far more, probably because the carriers' own scattering is left out. So these values aren't those of a crystal with that many free carriers. The change in the force constants is cut off beyond the nearest atoms, in every method alike. Against r²SCAN's own forces for a frozen sound wave, on ten dopants, that put the bonds' part of the scattering off by about 10% in the middle of the acoustic band, and by a typical factor of 1.5 (2.7 at worst) at the lowest frequencies tested, either way. Against published calculations of 12 defects, r²SCAN's added resistivity is within 40% for nine. For three shallow dopants it's about two to four times smaller than theirs, which we haven't explained."}, "results": {"r²SCAN": {"mean_conductivity_at_300_K_without_free_carriers_W_per_m_K": {"pure": 19.0, "1e17 per cm³": 19.0, "1e18 per cm³": 19.0, "1e19 per cm³": 18.6, "1e20 per cm³": 16.0, "1e21 per cm³": 9.05}, "defects_per_cm3_that_lower_it_by": {"a tenth": 5.6e+19, "half": 8.6e+20}, "with_1e20_defects_per_cm3": {"fall_at_300_K_percent": 16, "added_thermal_resistivity_at_300_K_m_K_per_kW": 9.9, "conductivity_at_300_K_with_part_of_the_scattering_W_per_m_K": {"the change of mass alone": 15.8, "the change of the bonds alone": 17.2}, "other_conductivities_W_per_m_K": {"along a, at 300 K": {"pure": 14.1, "with_defects": 12.1}, "along b, at 300 K": {"pure": 24.5, "with_defects": 20.2}, "across a and b, at 300 K": {"pure": 18.6, "with_defects": 15.8}, "at 200 K": {"pure": 32.5, "with_defects": 24.6}, "at 400 K": {"pure": 13.6, "with_defects": 12.0}, "at 600 K": {"pure": 8.71, "with_defects": 8.07}, "with boundaries that limit free paths to 20 nm, at 300 K": {"pure": 6.17, "with_defects": 5.42}, "with boundaries that limit free paths to 100 nm, at 300 K": {"pure": 10.2, "with_defects": 8.5}, "with boundaries that limit free paths to 1000 nm, at 300 K": {"pure": 15.0, "with_defects": 12.3}}, "below_which_half_of_the_heat_is_carried_by_relaxation_times_at_300_K": {"frequency_THz": {"pure": 2.3}, "free_path_nm": {"pure": 79}}, "mean_scattering_rates_of_phonons_at_300_K_per_ns": {"1 THz": {"by_the_defects": 0.57, "by_their_mass_alone": 0.32, "by_their_bonds_alone": 0.26, "in_the_pure_crystal": 16}, "1.5 THz": {"by_the_defects": 3.0, "by_their_mass_alone": 2.2, "by_their_bonds_alone": 1.2, "in_the_pure_crystal": 36}, "2 THz": {"by_the_defects": 12, "by_their_mass_alone": 13, "by_their_bonds_alone": 5.1, "in_the_pure_crystal": 63}, "3 THz": {"by_the_defects": 50, "by_their_mass_alone": 95, "by_their_bonds_alone": 24, "in_the_pure_crystal": 130}, "4 THz": {"by_the_defects": 67, "by_their_mass_alone": 53, "by_their_bonds_alone": 52, "in_the_pure_crystal": 210}, "6 THz": {"by_the_defects": 84, "by_their_mass_alone": 28, "by_their_bonds_alone": 75, "in_the_pure_crystal": 320}}}, "lowest_resonance": {"frequency_THz": 5.7}, "the_guest's_neighbours": [{"to": "1 O", "distance_Å": 1.99, "stretching_constant_eV_per_Å2": 15.3}, {"to": "3 O", "distance_Å": 2.0, "stretching_constant_eV_per_Å2": 14.2}, {"to": "2 O", "distance_Å": 2.03, "stretching_constant_eV_per_Å2": 12.1}], "Ga's_neighbours_in_the_pure_crystal": [{"to": "3 O", "distance_Å": 1.95, "stretching_constant_eV_per_Å2": 6.1}, {"to": "1 O", "distance_Å": 2.01, "stretching_constant_eV_per_Å2": 3.3}, {"to": "2 O", "distance_Å": 2.08, "stretching_constant_eV_per_Å2": 1.2}], "principal_stiffnesses_against_moving_that_atom_alone_eV_per_Å2": {"Au": [40.3, 49.0, 52.1], "Ga in the pure crystal": [13.7, 18.4, 19.8]}}, "HSE06": {"mean_conductivity_at_300_K_without_free_carriers_W_per_m_K": {"pure": 16.4, "1e17 per cm³": 16.4, "1e18 per cm³": 16.4, "1e19 per cm³": 16.2, "1e20 per cm³": 14.2, "1e21 per cm³": 8.48}, "defects_per_cm3_that_lower_it_by": {"a tenth": 7e+19, "half": "over 1e21"}, "with_1e20_defects_per_cm3": {"fall_at_300_K_percent": 13, "added_thermal_resistivity_at_300_K_m_K_per_kW": 9.4, "conductivity_at_300_K_with_part_of_the_scattering_W_per_m_K": {"the change of mass alone": 13.9, "the change of the bonds alone": 15.0}, "other_conductivities_W_per_m_K": {"along a, at 300 K": {"pure": 12.1, "with_defects": 10.7}, "along b, at 300 K": {"pure": 20.9, "with_defects": 17.8}, "across a and b, at 300 K": {"pure": 16.3, "with_defects": 14.2}, "at 200 K": {"pure": 27.7, "with_defects": 21.9}, "at 400 K": {"pure": 11.8, "with_defects": 10.6}, "at 600 K": {"pure": 7.61, "with_defects": 7.16}, "with boundaries that limit free paths to 20 nm, at 300 K": {"pure": 5.65, "with_defects": 5.06}, "with boundaries that limit free paths to 100 nm, at 300 K": {"pure": 9.04, "with_defects": 7.78}, "with boundaries that limit free paths to 1000 nm, at 300 K": {"pure": 13.1, "with_defects": 11.1}}, "below_which_half_of_the_heat_is_carried_by_relaxation_times_at_300_K": {"frequency_THz": {"pure": 2.2}, "free_path_nm": {"pure": 74}}, "mean_scattering_rates_of_phonons_at_300_K_per_ns": {"1 THz": {"by_the_defects": 0.5, "by_their_mass_alone": 0.32, "by_their_bonds_alone": 0.22, "in_the_pure_crystal": 21}, "1.5 THz": {"by_the_defects": 2.7, "by_their_mass_alone": 2.2, "by_their_bonds_alone": 1.1, "in_the_pure_crystal": 47}, "2 THz": {"by_the_defects": 11, "by_their_mass_alone": 14, "by_their_bonds_alone": 5.8, "in_the_pure_crystal": 82}, "3 THz": {"by_the_defects": 52, "by_their_mass_alone": 100, "by_their_bonds_alone": 28, "in_the_pure_crystal": 160}, "4 THz": {"by_the_defects": 66, "by_their_mass_alone": 55, "by_their_bonds_alone": 57, "in_the_pure_crystal": 280}, "6 THz": {"by_the_defects": 82, "by_their_mass_alone": 28, "by_their_bonds_alone": 75, "in_the_pure_crystal": 380}}}, "lowest_resonance": {"frequency_THz": 6.2}, "the_guest's_neighbours": [{"to": "4 O", "distance_Å": 1.98, "stretching_constant_eV_per_Å2": 15.8}, {"to": "2 O", "distance_Å": 2.01, "stretching_constant_eV_per_Å2": 13.3}], "Ga's_neighbours_in_the_pure_crystal": [{"to": "2 O", "distance_Å": 1.94, "stretching_constant_eV_per_Å2": 5.8}, {"to": "1 O", "distance_Å": 1.94, "stretching_constant_eV_per_Å2": 5.4}, {"to": "1 O", "distance_Å": 2.01, "stretching_constant_eV_per_Å2": 3.1}, {"to": "2 O", "distance_Å": 2.08, "stretching_constant_eV_per_Å2": 0.8}], "principal_stiffnesses_against_moving_that_atom_alone_eV_per_Å2": {"Au": [45.1, 53.7, 57.1], "Ga in the pure crystal": [13.3, 17.4, 19.4]}}, "PBEsol": {"mean_conductivity_at_300_K_without_free_carriers_W_per_m_K": {"pure": 17.2, "1e17 per cm³": 17.2, "1e18 per cm³": 17.2, "1e19 per cm³": 16.9, "1e20 per cm³": 14.6, "1e21 per cm³": 8.28}, "defects_per_cm3_that_lower_it_by": {"a tenth": 6e+19, "half": 8.9e+20}, "with_1e20_defects_per_cm3": {"fall_at_300_K_percent": 15, "added_thermal_resistivity_at_300_K_m_K_per_kW": 10, "conductivity_at_300_K_with_part_of_the_scattering_W_per_m_K": {"the change of mass alone": 14.4, "the change of the bonds alone": 15.6}, "other_conductivities_W_per_m_K": {"along a, at 300 K": {"pure": 12.5, "with_defects": 10.8}, "along b, at 300 K": {"pure": 22.4, "with_defects": 18.7}, "across a and b, at 300 K": {"pure": 16.8, "with_defects": 14.4}, "at 200 K": {"pure": 29.1, "with_defects": 22.3}, "at 400 K": {"pure": 12.3, "with_defects": 11.0}, "at 600 K": {"pure": 7.93, "with_defects": 7.38}, "with boundaries that limit free paths to 20 nm, at 300 K": {"pure": 5.83, "with_defects": 5.15}, "with boundaries that limit free paths to 100 nm, at 300 K": {"pure": 9.48, "with_defects": 7.99}, "with boundaries that limit free paths to 1000 nm, at 300 K": {"pure": 13.8, "with_defects": 11.4}}, "below_which_half_of_the_heat_is_carried_by_relaxation_times_at_300_K": {"frequency_THz": {"pure": 2.2}, "free_path_nm": {"pure": 72}}, "mean_scattering_rates_of_phonons_at_300_K_per_ns": {"1 THz": {"by_the_defects": 0.71, "by_their_mass_alone": 0.38, "by_their_bonds_alone": 0.35, "in_the_pure_crystal": 18}, "1.5 THz": {"by_the_defects": 3.7, "by_their_mass_alone": 2.8, "by_their_bonds_alone": 1.6, "in_the_pure_crystal": 40}, "2 THz": {"by_the_defects": 16, "by_their_mass_alone": 18, "by_their_bonds_alone": 7.1, "in_the_pure_crystal": 70}, "3 THz": {"by_the_defects": 53, "by_their_mass_alone": 83, "by_their_bonds_alone": 29, "in_the_pure_crystal": 140}, "4 THz": {"by_the_defects": 58, "by_their_mass_alone": 48, "by_their_bonds_alone": 49, "in_the_pure_crystal": 230}, "6 THz": {"by_the_defects": 84, "by_their_mass_alone": 23, "by_their_bonds_alone": 79, "in_the_pure_crystal": 350}}}, "lowest_resonance": {"frequency_THz": 5.2}, "the_guest's_neighbours": [{"to": "1 O", "distance_Å": 1.99, "stretching_constant_eV_per_Å2": 15.3}, {"to": "3 O", "distance_Å": 2.0, "stretching_constant_eV_per_Å2": 14.1}, {"to": "2 O", "distance_Å": 2.02, "stretching_constant_eV_per_Å2": 12.1}], "Ga's_neighbours_in_the_pure_crystal": [{"to": "3 O", "distance_Å": 1.95, "stretching_constant_eV_per_Å2": 5.7}, {"to": "1 O", "distance_Å": 2.02, "stretching_constant_eV_per_Å2": 3.2}, {"to": "2 O", "distance_Å": 2.08, "stretching_constant_eV_per_Å2": 1.2}], "principal_stiffnesses_against_moving_that_atom_alone_eV_per_Å2": {"Au": [39.5, 48.1, 51.2], "Ga in the pure crystal": [12.6, 16.7, 18.4]}}}, "agreement": "At 300 K, 1e20 of these defects per cm³ lower the mean conductivity by 16% in r²SCAN, 13% in HSE06 and 15% in PBEsol. So the methods agree closely on the added resistivity, whose largest value is 1.10 times the smallest. Beside that of the Ga that it replaces, the guest's mean stiffness is 172% higher in r²SCAN, 212% higher in HSE06 and 191% higher in PBEsol. In every method the change of mass alone scatters more than that of the bonds. The lowest resonance is at 5.7 THz in r²SCAN, 6.2 THz in HSE06 and 5.2 THz in PBEsol.", "structure": {"host": {"cell_in_Å": {"r²SCAN": {"a": 12.276, "b": 3.047, "c": 5.822, "β": 103.8}, "HSE06": {"a": 12.285, "b": 3.042, "c": 5.807, "β": 103.736}, "PBEsol": {"a": 12.273, "b": 3.049, "c": 5.811, "β": 103.733}}, "sites_in_r²SCAN": [["Ga", "4i", 0.0907, 0.0, 0.295], ["Ga", "4i", 0.3412, 0.0, 0.1853], ["O", "4i", 0.1647, 0.0, 0.6094], ["O", "4i", 0.1733, 0.0, 0.0629], ["O", "4i", 0.4963, 0.0, 0.7561]], "starting_structure": "a measured one from the Crystallography Open Database"}, "the_guest's_place_in_r²SCAN_as_fractions_of_the_cell": [0.341, 0.0, 0.172], "nearby_atoms_in_r²SCAN_in_Å_from_the_guest_with_x_along_a_and_y_in_the_plane_of_a_and_b": [["Au", 0.0, 0.0, 0.0], ["O", 1.94, 0.0, 0.47], ["O", -1.91, 0.0, -0.59], ["O", -0.36, -1.54, 1.23], ["O", -0.36, 1.54, 1.23], ["O", 0.17, -1.52, -1.33], ["O", 0.17, 1.52, -1.33], ["Ga", 0.0, 3.13, 0.06], ["Ga", 0.0, -3.13, 0.06], ["Ga", -1.8, -1.57, -2.08], ["Ga", -1.8, 1.57, -2.08], ["O", 2.48, 0.0, -2.29], ["Ga", -3.31, 0.0, 0.76]]}, "notes": {"on all the methods": ["These values are for this defect alone, spread at random, with no clusters or precipitates. The higher concentrations may be far more than the crystal can dissolve.", "A charged defect comes with free carriers or with other defects that balance its charge, and their own scattering is left out, as is any heat that carriers conduct. For a shallow dopant, the free carriers can scatter more than the dopant does.", "The charge's pull on the ions is included only within the supercell. In 16 tests in r²SCAN, carrying it on to 11 Å by Coulomb's law typically raised the added resistivity by about 10% (from −4 to +21%), so it's probably a little low here, unless other charges screen that pull. The rates at the lowest frequencies typically rose by half, and at most nearly threefold, while some others fell. In 56 more tests it moved the lowest resonance by over 10% in about a tenth, and at most by a factor of two.", "Spin–orbit coupling is left out.", "In r²SCAN, the added resistivity at 1e20 per cm³ changes by 3.3% without the finest mesh of wavevectors, by relaxation times, and by 6.1% if the second neighbours' own force constants come from the strain alone.", "One of the pure crystal's shear moduli can be found from its long waves in two ways, which elasticity requires to agree. As speeds of sound, they differ by 8% in r²SCAN, probably from errors in the supercell's most distant force constants. ", "The pure crystal's own force constants and scattering rates were calculated once beforehand, in 1,291 core-hours, which the runs below leave out.", "VASP prints its BRMIX warning once in a charged cell's first, rough run, since that starts from neutral atoms' density. That one is harmless."]}, "run_times": ["r²SCAN relaxation in VASP (90 atoms): 1,104 s on 16 vCPUs (AMD EPYC).", "r²SCAN force constants in VASP, 5 runs (90 atoms): 1,477 to 1,742 s each on 16 vCPUs (AMD EPYC, Intel Xeon).", "the change in the force constants, and the supercell's stability, 4 runs: 1 to 2 s each on 4 vCPUs (AMD EPYC, Intel Xeon).", "r²SCAN relaxation in VASP, 2 runs (160 atoms): 669 to 1,620 s each on 32 vCPUs (AMD EPYC, Intel Xeon).", "r²SCAN force constants in VASP, 5 runs (160 atoms): 2,223 to 3,972 s each on 32 vCPUs (AMD EPYC).", "the T-matrix, and the Boltzmann equation in phono3py, 3 runs: 165 to 187 s each on 16 vCPUs (AMD EPYC).", "the scattering's phase shifts, for any resonances, 3 runs: 64 to 75 s each on 16 vCPUs (Intel Xeon).", "HSE06 relaxation in VASP (90 atoms): 2,392 s on 32 vCPUs (AMD EPYC).", "HSE06 force constants in VASP, 5 runs (90 atoms): 2,411 to 3,964 s each on 32 vCPUs (AMD EPYC, Intel Xeon).", "PBEsol relaxation in VASP (90 atoms): 377 s on 16 vCPUs (AMD EPYC).", "PBEsol force constants in VASP (90 atoms): 1,898 s on 16 vCPUs (Intel Xeon)."]}